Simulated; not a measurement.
{"formula": "RbV5S8", "space_group": "Cm", "property": "electric field gradients and quadrupole couplings", "method": {"name": "r²SCAN", "program": "dft", "known_error": "In our tests on 74 crystals, none a known magnet or with a U, 83 quadrupole couplings lay typically 10% from the measured ones, but small ones can be far off, and in four salts with nearly degenerate d orbitals Fe's Mössbauer splittings were mostly 1.6 to 3 times too large."}, "notes": ["The gradients are for atoms at rest. Vzz is the tensor's principal value of largest size. A coupling is the size of eQVzz/h, for the isotope's tabulated quadrupole moment Q (Stone, IAEA, INDC(NDS)-0833, 2021). A site's number counts its element's sites in the structure's order.", "The gradients are those of the magnetic state, whose order, uneven filling of the orbitals or slight distortion can give a site a gradient or an asymmetry that the structure's symmetry forbids. Where it makes a site's atoms differ, the largest is given. An NQR line leaves out the hyperfine field of that order, which would split it.", "The remaining notes are on the crystal's structure and ground state.", "r²SCAN can choose the wrong magnetic order, or give one to a crystal that really has none."], "caution": "Some of these results are doubtful; see the notes after them.", "structure": {"cell": {"a": 17.731, "b": 3.512, "c": 8.651, "beta": 105.04}, "sites": [["Rb", "2a", 0, 0, 0], ["V", "2a", 0.1527, 0, 0.4888], ["V", "2a", 0.214, 0, 0.856], ["V", "2a", 0.508, 0, 0.498], ["V", "2a", 0.7913, 0, 0.1542], ["V", "2a", 0.8438, 0, 0.5225], ["S", "2a", 0.0764, 0, 0.6681], ["S", "2a", 0.2606, 0, 0.3424], ["S", "2a", 0.3387, 0, 0.0165], ["S", "2a", 0.4163, 0, 0.6743], ["S", "2a", 0.5883, 0, 0.3219], ["S", "2a", 0.666, 0, 0.9922], ["S", "2a", 0.7388, 0, 0.6644], ["S", "2a", 0.9263, 0, 0.3445]], "relaxed_in": "r²SCAN", "starting_structure": "a calculated one from the Materials Project"}, "values": {"sites": {"Rb": {"Vzz_1e21_V_per_m2": 5.08, "asymmetry": 0.53, "isotope": "87Rb", "quadrupole_coupling_size_MHz": 16.4, "highest_NQR_line_MHz": 8.57}, "V1": {"Vzz_1e21_V_per_m2": 3.15, "asymmetry": 0.34, "Vzz_axis": "towards a neighbouring S", "isotope": "51V", "quadrupole_coupling_size_MHz": 3.97, "highest_NQR_line_MHz": 0.84}, "V2": {"Vzz_1e21_V_per_m2": 3.1, "asymmetry": 0.28, "Vzz_axis": "at 19° to its shortest bond (to S)", "isotope": "51V", "quadrupole_coupling_size_MHz": 3.9, "highest_NQR_line_MHz": 0.829}, "V3": {"Vzz_1e21_V_per_m2": 2.72, "asymmetry": 0.46, "Vzz_axis": "towards a neighbouring S", "isotope": "51V", "quadrupole_coupling_size_MHz": 3.42, "highest_NQR_line_MHz": 0.716}, "V4": {"Vzz_1e21_V_per_m2": 2.65, "asymmetry": 0.42, "Vzz_axis": "at 28° to its shortest bond (to S)", "isotope": "51V", "quadrupole_coupling_size_MHz": 3.34, "highest_NQR_line_MHz": 0.702}, "V5": {"Vzz_1e21_V_per_m2": 4.78, "asymmetry": 0.88, "Vzz_axis": "at 53° to its shortest bond (to S)", "isotope": "51V", "quadrupole_coupling_size_MHz": 6.01, "highest_NQR_line_MHz": 1.18}, "S1": {"Vzz_1e21_V_per_m2": 3.04, "asymmetry": 0.51, "isotope": "33S", "quadrupole_coupling_size_MHz": 5.11, "highest_NQR_line_MHz": 2.66}, "S2": {"Vzz_1e21_V_per_m2": -3.35, "asymmetry": 0.13, "isotope": "33S", "quadrupole_coupling_size_MHz": 5.63, "highest_NQR_line_MHz": 2.82}, "S3": {"Vzz_1e21_V_per_m2": -3.42, "asymmetry": 0.11, "isotope": "33S", "quadrupole_coupling_size_MHz": 5.74, "highest_NQR_line_MHz": 2.88}, "S4": {"Vzz_1e21_V_per_m2": -2.05, "asymmetry": 0.26, "isotope": "33S", "quadrupole_coupling_size_MHz": 3.44, "highest_NQR_line_MHz": 1.74}, "S5": {"Vzz_1e21_V_per_m2": -3.39, "asymmetry": 0.27, "isotope": "33S", "quadrupole_coupling_size_MHz": 5.69, "highest_NQR_line_MHz": 2.88}, "S6": {"Vzz_1e21_V_per_m2": -3.31, "asymmetry": 0.11, "isotope": "33S", "quadrupole_coupling_size_MHz": 5.55, "highest_NQR_line_MHz": 2.78}, "S7": {"Vzz_1e21_V_per_m2": -2.69, "asymmetry": 0.32, "isotope": "33S", "quadrupole_coupling_size_MHz": 4.52, "highest_NQR_line_MHz": 2.3}, "S8": {"Vzz_1e21_V_per_m2": 4.09, "asymmetry": 0.02, "isotope": "33S", "quadrupole_coupling_size_MHz": 6.86, "highest_NQR_line_MHz": 3.43}}}, "ground_state": {"method": "r²SCAN", "program": "dft", "energy_above_hull_meV_per_atom": 0, "magnetic_order": "ferrimagnetic", "kind_of_order_is_decided_in_this_method": false}, "notes_on_the_results": {"notes": ["By Löwdin's projections, V1's d orbitals hold 3.72 electrons, and dxy + dx²−y² − (dxz + dyz)/2 − dz² is +0.22, with z along the axis of Vzz; V2's d orbitals hold 3.71 electrons, and dxy + dx²−y² − (dxz + dyz)/2 − dz² is +0.23, with z along the axis of Vzz; V5's d orbitals hold 3.65 electrons, and dxy + dx²−y² − (dxz + dyz)/2 − dz² is +0.34, with z along the axis of Vzz. These counts move charge from anions to cations, so they compare only between sites with like neighbours, and to about 0.03 electron. A positive imbalance makes Vzz more positive, but uneven p orbitals, which aren't counted, often outweigh it.", "Where the asymmetry is near 1, Vzz's sign and axis say little.", "The remaining notes are on the crystal's structure and ground state.", "The crystal's relaxation began in space group C2/m with 14 atoms in the primitive cell, and didn't keep that symmetry.", "The magnetic order is undecided, since the order that was lowest in rougher runs has no final run on this structure.", "The pattern of the opposed spins is in doubt, since the order that was lowest in rougher runs seems to lack a change of structure by which the ground state gained.", "Against the structure on which the magnetic orders were first compared, the lowest one's relaxation shifts atoms by up to 0.13 Å.", "Calculated moments can open a gap as narrow as this crystal's in one that is really a metal, as r²SCAN's do in TaSe₂, though a real gap may also be wider."]}, "run_times": {"this_property": ["r²SCAN single point with electric field gradients (14 atoms, 192 k-points, spin-polarised): 42 s on 16 vCPUs (AMD EPYC).", "r²SCAN single point (14 atoms, 192 k-points, spin-polarised): 57 s on 16 vCPUs (AMD EPYC).", "Together these used 26 vCPU-minutes."]}}